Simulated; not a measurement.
{"formula": "MnGaF5·2H2O", "space_group": "Imma", "property": "magnetocrystalline anisotropy and orbital moments", "method": {"name": "r²SCAN with spin–orbit coupling, in the projected form, by second variation, without the spins' canting", "program": "dft", "known_error": "On insulators with first-row d³ or high-spin d⁵ ions in our tests, it missed the measured anisotropy by up to 0.35 meV per magnetic atom. On eight of those in the DFT code, second variation missed by up to 0.13 meV, which was half of that crystal's measured value, and gave the wrong sign for one with a tiny anisotropy. r²SCAN has no unique form for spins that can tilt. On 60 random magnets with small cells, in the DFT code but with older PAW data and coarser k-meshes, the spin–orbit part in its multicollinear form, which we trust less, differed from the projected form's by a median of 21%, and had the other sign for 6."}, "notes": ["These values belong to the calculated collinear order, which may well not be the real one, and another order would have others.", "Spin–orbit coupling is added to the collinear state by second variation. In r²SCAN the spin moments within atomic spheres are Mn ±4.28 μB. This calculation leaves out the U, so its moments and gap differ from the ground state's. Without spin–orbit coupling, and on a rough k-mesh, the gap is about 3.2 eV.", "The anisotropy is for 0 K, and includes the dipolar energy.", "The remaining notes are on the crystal's structure and ground state.", "In our tests on five chlorides and bromides, the gap in r²SCAN with a U was up to 1.5 eV too narrow. We have tested no fluoride, whose gap may be several eV too narrow.", "r²SCAN+U can choose the wrong magnetic order, or give one to a crystal that really has none."], "caution": "Some of these results are doubtful; see the notes after them.", "values": {"anisotropy_constant_MJ_per_m3": 0.017, "anisotropy_energy_meV_per_magnetic_atom": 0.014, "easy_axis": "c", "direction_is_clear_of_the_known_error": false}, "structure": {"cell": {"a": 7.515, "b": 10.771, "c": 6.6}, "sites": [["Mn", "4a", 0, 0, 0], ["Ga", "4c", 0.25, 0.25, 0.25], ["O", "8h", 0, 0.072, 0.6971], ["H", "16j", 0.1031, 0.0928, 0.6149], ["F", "4e", 0, 0.25, 0.3152], ["F", "16j", 0.2145, 0.1263, 0.0535]], "relaxed_in": "r²SCAN+U (U = 1.7 eV on Mn)", "starting_structure": "a calculated one from the Materials Project"}, "ground_state": {"method": "r²SCAN+U", "program": "dft", "energy_above_hull_meV_per_atom": 0, "magnetic_order": "antiferromagnetic"}, "notes_on_the_results": {"notes": ["In the calculated order, spins are opposed in all of the Mn–Mn pairs at 5.00 Å and in all at 5.39 Å. The real crystal's pattern can be another.", "The easiest direction comes out as c. Spins along a cost 0.0141 meV per magnetic atom more, and along b, the hardest, 0.0144. The barrier between the first two is K = 0.0169 MJ/m³. K is less than semilocal functionals usually miss by in an insulator, so which direction is easier isn't settled.", "In meV per magnetic atom, the energy along a less that along c is made of +0.0099 from spin–orbit coupling in second variation and +0.0041 from the dipolar fields between the atoms (without a sample's shape). Half the change in each element's spin–orbit energy is Mn +0.0036, Ga −0.0004, O −0.0075, H +0.0000, F +0.0143. That splits what two elements cause together equally between them, and would add up to the first part if second order were exact.", "Orbital moments projected on orthogonalised (Löwdin) atomic orbitals are all under 0.002 μB.", "The dipolar part is summed over the spin density of the run without spin–orbit coupling. It leaves out each atom's field on itself, taking an atom to be all the points that lie nearest to it. With touching spheres as the atoms, it would be +0.0089 meV per magnetic atom, in place of +0.0041.", "In its projected form, r²SCAN sees the spin density only along the direction that is being tested, so a tilt of the spins away from that direction has no exchange field. Symmetry lets the spins cant when they lie along some of these directions. The projected form leaves out the energy of that canting, which can exceed the whole anisotropy, and reverse its sign. Second variation in the multicollinear form, which includes canting but can also give an ion a false anisotropy, above all one of spin ½, would make the whole energy along a less that along c +0.0157 meV per magnetic atom, in place of +0.0141.", "The finest k-mesh has 360 points, with a smearing of 0.05 eV. The directions are compared by their free energies at that smearing. The PAW data and the cutoff, of 627 eV, are the defaults of the DFT code."]}, "run_times": {"this_property": ["r²SCAN single point (26 atoms, 45 k-points, spin-polarised): 37 s on 4 vCPUs (Intel Xeon).", "NumPy and SciPy, dipolar sum over the spin density: 36 s on 4 vCPUs (Intel Xeon).", "r²SCAN single point with force-theorem magnetic anisotropy, continued from the converged state, 2 runs (26 atoms, 45 k-points, 360-point k-mesh for the non-self-consistent bands, spin-polarised): 5.5 to 7.6 min each on 4 vCPUs (Intel Xeon).", "Together these used 57 vCPU-minutes."]}}